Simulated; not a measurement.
{"property": "adsorption energy", "adsorbate": "ZrCp(NMe2)3", "adsorbate_name": "(cyclopentadienyl)tris(dimethylamido)zirconium", "adsorbate_formula": "C11H23N3Zr", "surface": "a free monolayer of MoS₂", "series": ["Adsorption of compounds of Zr on a free monolayer of MoS₂, changing the ligands", "Adsorption of ZrCp(NMe2)3 on layered materials, changing the material"], "definition": "The energy of the slab with one adsorbate, less those of the relaxed clean slab and the free adsorbate, so that a negative one means binding. It has no zero-point, thermal or spin–orbit term.", "method": "Plane-wave PAW DFT, with a dipole correction and Gaussian smearing of 0.01 eV, extrapolated to none. r²SCAN+rVV10 relaxed the slabs at a cutoff of 570 eV with a shifted 2×2 mesh. rev-vdW-DF2, RPBE-D3, HSE06-D3 and ωB97M-V are self-consistent single points on those structures, at 510 eV (570 for ωB97M-V). D3 is the dftd3 library's, with zero damping for RPBE and Becke–Johnson damping for HSE06. The free adsorbate is in a box, at Γ, relaxed from a conformer that the learned potential OrbMol chose. The DFT code's cutoffs are the middle of a smooth edge, and its single points have its search for lower electronic states. The slab's runs have no spin, and that with the adsorbate was tested for a magnetic state.", "slab": "The sheet has the bulk crystal's lattice, and one atom is held so that it can't drift. Its cell has 32 S and 16 Mo, and one adsorbate on one side, which is 0.72 per nm².", "search": "The learned potential PET-MAD with D3 and another learned potential proposed poses from 240 starts and 48 further moves. DFT took a few steps in 14 trials, and went on to relax 4. The search was for the whole molecule, and didn't look for its reactions, whose products may lie much lower. A further search with PET-MAD, from 80 more starts, let the molecule's ligands slip on its metal, and DFT's trials include its best whole poses. Starts were put in contact, so a barrier may lie between the gas and a structure here.", "known_errors": "Against 9 measured energies of hydrocarbons, N₂ and CO on graphite or graphene, r²SCAN+rVV10 passed our check. It missed them by 0.01 eV on average (3% of their mean), and changes between like cases by 0.02 eV (7%). The other methods' errors in the energies were 6% in rev-vdW-DF2 and 6% in RPBE-D3. None of those adsorbates had Zr, so this case counts as unchecked. In 76 adsorptions of molecules on silicon and, less often, its oxide and nitride, mostly weak ones, the mean differences from our values corrected to CCSD(T) were 8% (0.05 eV) for r²SCAN+rVV10, 10% for rev-vdW-DF2, 12% for ωB97M-V, 15% for RPBE-D3 and 17% for HSE06-D3. In 70 random cases, two searches that were at least as thorough as this one differed by over 0.05 eV in five (by up to 1.2 eV, or about 50%), and in a sixth only one of them found a minimum with the molecule whole. So a lower structure is missed in a few per cent or more. In 25 cases, 1.3 to 2 times the area moved the energy by 0.02 eV on average (1%), and 0.19 at most. In 27 cases on nine crystalline faces, a slab half as thick again moved it by 0.01 eV on average (1%) and 0.08 at most, but on rutile TiO₂(110) the thickness moved it by up to 0.3 eV (12%).", "adsorption_energy_eV": {"r²SCAN+rVV10": -0.76, "rev-vdW-DF2": -0.73, "RPBE-D3": -0.85, "HSE06-D3": -1.08, "ωB97M-V": -0.92}, "agreement": "The 5 functionals agree on the sign. They span 0.35 eV, or 46% of r²SCAN+rVV10's value.", "log10_of_the_desorption_rate_per_s": {"about": "Only an estimate, which takes the binding energy for the barrier. Its prefactor of 1e16 per second is assumed, and could be off by two or three powers of ten. Each 0.1 eV of error in the energy is about another, and r²SCAN+rVV10 mostly binds too strongly, so the true rate is probably higher, and may lie outside the range. A reaction may come first.", "150 °C": {"r²SCAN+rVV10": 7, "range_over_the_functionals": [3, 7]}, "300 °C": {"r²SCAN+rVV10": 9, "range_over_the_functionals": [7, 10]}}, "in_r²SCAN+rVV10": {"geometry": {"about": "A bond here is a distance within 0.4 Å of the sum of two covalent radii, or 0.3 Å with H.", "binding": "No atom of it is within bonding distance of the surface, and it has no ordinary hydrogen bond.", "pair_that_comes_nearest_to_a_bond_ang": {"adsorbate H to surface S": 2.74}, "height_of_its_lowest_C_over_the_outermost_S_ang": 3.16, "its_most_changed_bonds_free_and_adsorbed_ang": {"Zr–C": [[2.588, 2.536], [2.561, 2.511], [2.567, 2.586], [2.536, 2.535]], "Zr–N": [[2.061, 2.088], [2.061, 2.074], [2.073, 2.067]]}, "largest_move_in_the_slab_but_for_H_ang": {"S": 0.01}, "shortest_distance_to_its_periodic_images_ang": 5.07}, "parts_of_the_energy_eV": {"straining_the_slab": 0.0, "straining_the_adsorbate": 0.05, "between_its_periodic_images_without_the_slab": -0.01, "joining_the_two_in_those_shapes": -0.8}, "rVV10's_term_within_the_whole_eV": -0.64, "bader_charges_e": {"net_on_the_adsorbate's_atoms": 0.04}, "dipole_of_the_free_adsorbate_debye": 0.41, "shift_of_the_vacuum_level_on_adsorption_eV": -0.23, "structure": {"about": "In Å, from the slab's nearest atom, with z along the outward normal.", "cell_ang": [[12.693, 0.0, 0.0], [-6.346, 10.992, 0.0], [0.0, 0.0, 27.0]], "adsorbate": ["Zr -0.36 3.65 4.38", "C -2.86 3.83 4.72", "C -2.66 4.29 3.39", "C -1.92 5.49 3.46", "C -1.66 5.77 4.82", "C -2.25 4.75 5.60", "H -3.39 2.93 5.00", "H -3.00 3.81 2.49", "H -1.59 6.08 2.62", "H -1.10 6.61 5.21", "H -2.23 4.67 6.68", "C 0.48 0.76 3.89", "N -0.63 1.69 3.70", "C -1.76 0.97 3.17", "H 0.16 -0.11 4.47", "H 0.87 0.39 2.93", "H 1.30 1.23 4.44", "H -2.12 0.20 3.87", "H -1.51 0.45 2.24", "H -2.60 1.64 2.95", "C 1.45 4.07 6.91", "N 0.52 3.22 6.20", "C -0.05 2.22 7.08", "H 0.96 4.61 7.75", "H 2.27 3.49 7.35", "H 1.88 4.82 6.24", "H 0.73 1.57 7.50", "H -0.60 2.67 7.92", "H -0.75 1.58 6.53", "C 2.43 3.96 3.39", "N 1.22 4.73 3.57", "C 1.46 6.12 3.30", "H 3.23 4.28 4.09", "H 2.83 4.05 2.37", "H 2.26 2.89 3.57", "H 2.23 6.53 3.98", "H 1.84 6.28 2.28", "H 0.56 6.72 3.41"], "nearest_atoms_of_the_slab": ["S 0.00 0.00 0.00", "S 3.18 5.50 -0.01", "S -3.18 0.00 0.00", "S 1.58 2.75 0.01", "S -3.18 5.50 0.00", "S 1.59 8.25 0.00", "S 0.00 5.49 0.01", "S -1.59 2.75 0.01", "S -4.76 2.75 0.01", "S 4.76 2.75 0.01", "S -1.59 8.25 0.01", "S 3.17 0.00 0.01", "Mo -1.59 0.92 -1.55", "Mo 1.58 6.41 -1.55", "S -1.59 -2.75 0.00"]}}, "orbital_levels_from_the_vacuum_eV": {"about": "A thin slab's edges differ from a thick crystal's, and may be those of either face. An empty level within 1.2 eV of the vacuum is left out.", "r²SCAN+rVV10": {"clean_slab_over_the_whole_zone": {"highest_filled": -6.16, "lowest_empty": -4.4}, "free_adsorbate": {"highest_filled": -4.51}, "clean_slab_on_the_mesh": {"highest_filled": -6.19, "lowest_empty": -4.34}, "with_the_adsorbate_on_the_mesh": {"highest_filled": -4.68, "lowest_empty": -4.11, "shares_of_those_on_the_adsorbate": [0.99, 0.0]}}, "HSE06": {"clean_slab_over_the_whole_zone": {"highest_filled": -6.38, "lowest_empty": -4.23}, "free_adsorbate": {"highest_filled": -5.11}, "clean_slab_on_the_mesh": {"highest_filled": -6.44, "lowest_empty": -4.16}, "with_the_adsorbate_on_the_mesh": {"highest_filled": -5.25, "lowest_empty": -4.04, "shares_of_those_on_the_adsorbate": [0.99, 0.0]}}}, "runs_below": "They are those on the slab with its adsorbate, and any that ran out of memory. The references' had like inputs, and are left out with their warnings. The first steps were stopped after six on purpose, which the DFT code can call a failure.", "run_times": ["run in the DFT code that needed more memory, 3 runs: 65 to 395 s each on 8 vCPUs (AMD EPYC).", "relaxations with a learned potential, and not DFT (86 atoms): 41 s on one shared H100.", "search for poses with the learned potential PET-MAD-S 1.6.0 and D3, 2 runs (86 atoms): 1,166 to 1,370 s each on 16 vCPUs (AMD EPYC).", "r²SCAN+rVV10 first steps from several poses in the DFT code, 4 runs (86 atoms): 405 to 2,614 s each on 8 vCPUs (AMD EPYC, Intel Xeon).", "r²SCAN+rVV10 relaxation, 6 runs (86 atoms): 145 to 815 s each on 8 vCPUs (AMD EPYC, Intel Xeon).", "r²SCAN+rVV10 single point, 2 runs (86 atoms): 561 to 572 s each on 16 vCPUs (AMD EPYC).", "rev-vdW-DF2 and RPBE single points (86 atoms): 96 s on 8 vCPUs (AMD EPYC).", "HSE06 single point (86 atoms): 20 s on one H200.", "ωB97M-V single point (86 atoms): 61 s on one H200."]}